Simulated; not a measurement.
{"formula": "Ba2GdO4", "space_group": "I4/mmm", "property": "magnetic ground state among collinear orders", "method": {"name": "r²SCAN", "program": "dft", "known_error": "On compounds whose moments are Gd's in our tests, it told rightly whether a magnet has a net moment or is an antiferromagnet in 74 of 88, and gave a net moment to 14 of the 68 antiferromagnets. Its competing phases and elements may have used one too. Put on one zero, their energies agreed within 0.13 meV per atom in nine of ten, but about one magnetic run in fifty ended in another state."}, "notes": ["The moments are spins alone, and a site's is that within a sphere whose radius is about 0.4 of its atom's shortest bond.", "A label such as O1 counts that element's sites, in the structure's order.", "The polarisation is averaged over about 0.1 eV.", "Without a U, r²SCAN can turn an insulating oxide or halide with moments into a metal.", "r²SCAN can choose the wrong magnetic order in a metal."], "caution": "Some of these results are doubtful; see the notes after them.", "values": {"magnetic_order": "ferromagnetic", "kind_of_order_is_decided_in_this_method": true, "net_moment_μB_per_formula_unit": 6.0, "magnetisation_T": 0.54, "site_moments_μB": {"Gd": 6.64, "O1": -0.19, "O2": -0.23}, "spin_polarisation_at_fermi_level_percent": 100, "whole_band_gap_of_the_insulating_spin_eV": 4.42, "list_of_orders": [{"order": "parallel spins", "energy_meV_per_magnetic_atom": 0}, {"order": "spins opposed in none of the Gd–Gd pairs at 4.38 Å and half at 7.42 Å", "energy_meV_per_magnetic_atom": 8.0}, {"order": "spins opposed in none of the Gd–Gd pairs at 4.38 Å and all at 7.42 Å", "energy_meV_per_magnetic_atom": 17.5}, {"order": "spins opposed in half of the Gd–Gd pairs at 4.38 Å and half at 7.42 Å", "energy_meV_per_magnetic_atom": 66}, {"order": "spins opposed in all of the Gd–Gd pairs at 4.38 Å and half at 7.42 Å", "energy_meV_per_magnetic_atom": 95}]}, "structure": {"cell": {"a": 4.391, "c": 13.448}, "sites": [["Ba", "4e", 0, 0, 0.3551], ["Gd", "2a", 0, 0, 0], ["O", "4c", 0, 0.5, 0], ["O", "4e", 0, 0, 0.1676]], "relaxed_in": "r²SCAN", "starting_structure": "a calculated one from the Alexandria database"}, "ground_state": {"method": "r²SCAN", "program": "dft", "energy_above_hull_meV_per_atom": 86}, "notes_on_the_results": {"notes": ["By their coarse meshes of k-points, the list's energies can be several meV off.", "The pairs that O bridges at over 140° are Gd–O–Gd at 4.39 Å (180°).", "This is the lowest state found from nine collinear starts. The list's distances and energies, per Gd, are from rougher runs with fewer k-points, on the structure relaxed from parallel spins. With the two compared states relaxed and with the full k-points, the best other state of short period lies 16.3 meV per Gd higher. An order that turns over less often, as with two layers up and two down, lies closer to parallel spins, at +6.6 meV per Gd with the full k-points, but isn't counted as the best other state.", "It is a half-metal, with its gap in the minority spin."]}}